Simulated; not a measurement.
{"formula": "CsV3[BP2O8(OH)2]2·2H2O", "space_group": "C2/m", "property": "relaxed structure and formation energy", "method": {"name": "r²SCAN+U (U = 1 eV on V)", "program": "dft", "known_error": "On oxides and halides with a U in our tests, it missed measured formation enthalpies by 0.03 eV per atom and volumes by 1% on average. Its competing phases and elements may have used any of our builds. Put on one zero, their energies agreed within 0.13 meV per atom in nine of ten, but about one magnetic run in fifty ended in another state."}, "notes": ["A learned potential took the relaxation's first steps, and DFT finished it. No distortion of lower symmetry was looked for, except any that an order of spins or orbitals brings, so the crystal may be unstable against one.", "The hull is built from a list of measured and predicted phases of these elements, in the same method. Most of those were relaxed by a learned potential and then loosely by DFT, which in a few left the potential's cell as it was.", "The energies of the metals with a U, and of O₂, F₂ and Cl₂, each have a shift that is fitted to measured formation enthalpies.", "The formation energy leaves out zero-point energy, which matters with so much hydrogen.", "A label such as V1 counts that element's sites, in the structure's order.", "Our list of phases has no other structure of this formula, so none was compared.", "In our tests on oxides, the gap in r²SCAN with a U missed measured ones by 0.5 eV on average, and was about as often too wide as too narrow.", "r²SCAN+U can choose the wrong magnetic order, or give one to a crystal that really has none."], "caution": "Some of these results are doubtful; see the notes after them.", "values": {"formation_energy_eV_per_atom": -2.18, "energy_above_hull_meV_per_atom": 0, "band_gap_eV": 1.33, "gap_is_direct": false, "least_direct_gap_eV": 1.35, "density_g_per_cm3": 3.14, "volume_Å3_per_atom": 10.45, "magnetic_order": "ferromagnetic", "kind_of_order_is_decided_in_this_method": false, "net_moment_μB_per_formula_unit": 6.0, "dimensions_of_bonding": 3, "is_polar": false, "nearest_neighbours_Å": {"H–O": 0.98, "B–O": 1.47, "P–O": 1.52, "V–O": 1.98, "Cs–O": 3.22}, "neighbours": {"Cs": "14 O (6 at 3.22 to 3.24 and 8 at 3.80 to 3.91 Å) [8 more O at 4.13 to 4.19 Å]", "V1 and V2": "6 O at 1.98 to 2.10 Å [VO₆ octahedron, angles 85 to 95°]", "H1": "1 O at 1.00 Å, facing 1 O at 1.57 Å (O–H···O 175°)", "H2": "1 O at 0.98 Å, facing 1 O at 1.90 Å (O–H···O 147°)", "B": "4 O at 1.47 Å", "P": "4 O (1 at 1.52, 2 at 1.53 and 1 at 1.58 Å)", "O1": "2 H at 0.98 Å (102° apart), 1 V at 2.10 Å and 1 Cs at 3.22 Å", "O2": "1 H at 1.00 Å, 1 B at 1.47 Å and 1 V at 2.00 Å (B–O–V 134°)", "O3, O5 and O6": "1 P at 1.52 to 1.53 Å and 1 V at 1.98 to 2.04 Å (P–O–V 133 to 141°)", "O4": "1 B at 1.47 Å, 1 P at 1.58 Å (B–O–P 128°) and 2 Cs at 3.24 and 3.80 Å"}, "shortest_distances_of_other_pairs_Å": {"Cs–B": 3.96, "Cs–P": 4.0}, "lowest_mixture_of_other_formulas": [{"formula": "VPO4·H2O", "space_group": "C2/c", "share_of_atoms": 0.675, "formation_energy_eV_per_atom": -2.11, "structure_is_by_analogy": true}, {"formula": "Cs2B10O14(OH)4·H2O", "space_group": "P-1", "share_of_atoms": 0.132, "formation_energy_eV_per_atom": -2.311, "structure_is_by_analogy": true}, {"formula": "CsHB2P2O9", "space_group": "P2_1/c", "share_of_atoms": 0.107, "formation_energy_eV_per_atom": -2.464, "structure_is_from": "the Materials Project"}, {"formula": "CsH2PO4", "space_group": "P2_1", "share_of_atoms": 0.086, "formation_energy_eV_per_atom": -2.037, "structure_is_from": "the Materials Project"}], "energy_above_that_mixture_meV_per_atom": -12}, "measured": ["Measured on CsV3(H2O)2(B2P4O16(OH)4) (phase not stated): density 3.161 g/cm³ (monoclinic, X-ray density)."], "structure": {"cell": {"a": 9.56, "b": 18.523, "c": 5.04, "beta": 110.51}, "sites": [["Cs", "2a", 0, 0, 0], ["V", "2d", 0, 0.5, 0.5], ["V", "4e", 0.25, 0.25, 0], ["H", "8j", 0.0281, 0.248, 0.2559], ["H", "8j", 0.1389, 0.459, 0.0315], ["B", "4h", 0, 0.1652, 0.5], ["P", "8j", 0.2143, 0.3605, 0.4793], ["O", "4i", 0.3492, 0, 0.0817], ["O", "8j", 0.0509, 0.2117, 0.7528], ["O", "8j", 0.117, 0.4275, 0.3742], ["O", "8j", 0.1238, 0.1174, 0.5049], ["O", "8j", 0.16, 0.2992, 0.2645], ["O", "8j", 0.2162, 0.3398, 0.7729]], "relaxed_in": "r²SCAN+U (U = 1 eV on V)", "before_relaxation": {"source": "a calculated one from the Materials Project", "space_group": "C2/m", "cell": {"a": 9.679, "b": 18.744, "c": 5.131, "beta": 110.56}, "sites": [["Cs", "2a", 0, 0, 0], ["V", "2d", 0, 0.5, 0.5], ["V", "4e", 0.25, 0.25, 0], ["H", "8j", 0.0286, 0.2484, 0.2581], ["H", "8j", 0.1434, 0.459, 0.0322], ["B", "4h", 0, 0.1657, 0.5], ["P", "8j", 0.215, 0.3603, 0.478], ["O", "4i", 0.3464, 0, 0.0818], ["O", "8j", 0.05, 0.212, 0.7506], ["O", "8j", 0.1189, 0.4274, 0.3748], ["O", "8j", 0.1235, 0.118, 0.5064], ["O", "8j", 0.1593, 0.2997, 0.2627], ["O", "8j", 0.2174, 0.3395, 0.7687]]}}, "notes_on_the_results": {"notes": ["The lowest orders that were compared lie within 1 meV per magnetic atom of each other, so in this method the crystal would order only below about 10 K, if at all, unless other pairs of spins couple more strongly.", "Through its 6 O, V1 shares corners with 4 P. Through its 6 O, V2 shares corners with 2 B and 4 P. Through its 4 O, B shares corners with 2 V and 2 P. Through its 4 O, P shares corners with 3 V and 1 B. That count leaves out Cs.", "The formation energy is relative to bcc Cs, V's fitted energy, H₂ molecules, α-rhombohedral B, black P (measured enthalpies usually start from red P or else from white P, which lies higher) and O₂'s fitted energy.", "The relaxed crystal is itself among the listed phases, one from the Materials Project, and the Materials Project or the COD lists a sample in its space group.", "The magnetic order is undecided, since the lowest states are too close to rank with confidence.", "The gap depends on the order: in r²SCAN+U and on the same k-points, another state, with opposed spins and no net moment, has a gap that is 0.14 eV wider.", "Occupations of the d shells' natural orbitals, out of 1 for each spin, with U = 1 eV on V: V1, majority 0.99 × 2, 0.25, 0.19, 0.14 and minority 0.21, 0.18, 0.10, 0.06, 0.05; V2, majority 0.99 × 2, 0.25, 0.20, 0.14 and minority 0.21, 0.19, 0.10, 0.07, 0.04.", "The electrons with a U may settle in several states, and this is the lowest that a search found in this cell.", "The band gap is indirect, from the zone-boundary point k = (0, 0, 0.5) to Γ. Both edges of the gap belong to the majority spin. The least direct gap within one spin lies at the zone-boundary point k = (0, 1, 0.5). Here k is in the reciprocal axes of the conventional cell."]}, "run_times": {"relaxation_and_ground_state": ["The learned potential PET-OMat, first guess at the structure, which DFT may not use (40 atoms): 11 s on 4 vCPUs (Intel Xeon).", "r²SCAN+U single point, 19 runs (spin-polarised): from 13 s (40 atoms, 24 k-points) to 61 s (40 atoms, 108 k-points) on 16 vCPUs, summing to 9.9 min.", "r²SCAN+U single point, 3 runs (40 atoms, light settings): from 15 s (24 k-points) to 29 s (12 k-points, spin-polarised) on 4 vCPUs (AMD EPYC), summing to 67 s.", "r²SCAN+U search for the lowest filling of the orbitals, 2 runs (40 atoms, 9 k-points, spin-polarised, light settings): 32 s to 1.9 min each on 4 vCPUs (AMD EPYC).", "r²SCAN+U relaxation (40 atoms, 24 k-points, spin-polarised, 7 steps): 32 s on 16 vCPUs (AMD EPYC).", "r²SCAN+U single point with band energies, 3 runs (40 atoms, 108 k-points, spin-polarised): from 36 s (bands at 30 k-points) to 57 s (bands at 81 k-points) on 16 vCPUs (AMD EPYC), summing to 2.3 min.", "Together these used 3.6 vCPU-hours."]}}